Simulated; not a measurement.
{"formula": "GdNiB5O10", "space_group": "P2_1/c", "property": "electric field gradients and quadrupole couplings", "method": {"name": "r²SCAN+U (U = 2.4 eV on Ni)", "program": "our DFT code", "known_error": "In our tests on 74 crystals, none a known magnet or with a U, 83 quadrupole couplings lay typically 10% from the measured ones, but small ones can be far off, and in four salts with nearly degenerate d orbitals Fe's Mössbauer splittings were mostly 1.6 to 3 times too large."}, "notes": ["The gradients are for atoms at rest. Vzz is the tensor's principal value of largest size. A coupling is the size of eQVzz/h, for the isotope's tabulated quadrupole moment Q (Stone, IAEA, INDC(NDS)-0833, 2021). A site's number counts its element's sites in the structure's order.", "Spin–orbit coupling is left out, which can move the gradients at and beside Gd. In our tests it moved some heavy elements' by next to nothing, and Bi's in Bi₂Se₃ by over half.", "The gradient at Ni is less sure than the known error says. In our repeats of gradients over 0.3 × 10²¹ V/m² that passed our other checks, our DFT code's and VASP's sizes differed by over a quarter at 17 of 48 sites of Ni and 12 of 44 of Ir, against 4% of all others.", "The gradient at Gd is less sure than the known error says: in our tests on three metals, Gd's was 0.4 to 1.6 times the measured one.", "The gradients are those of the magnetic state, whose order, uneven filling of the orbitals or slight distortion can give a site a gradient or an asymmetry that the structure's symmetry forbids. Where it makes a site's atoms differ, the largest is given. An NQR line leaves out the hyperfine field of that order, which would split it.", "The remaining notes are on the crystal's structure and ground state.", "In our tests on oxides, the gap in r²SCAN with a U missed measured ones by 0.5 eV on average, and was about as often too wide as too narrow.", "r²SCAN+U can choose the wrong magnetic order, or give one to a crystal that really has none."], "caution": "Some of these results are doubtful; see the notes after them.", "values": {"sites": {"Gd": {"Vzz_1e21_V_per_m2": -25.4, "asymmetry": 0.46, "isotope": "155Gd", "quadrupole_coupling_size_MHz": 779, "highest_NQR_line_MHz": 403}, "Ni": {"Vzz_1e21_V_per_m2": 4.22, "asymmetry": 0.54, "isotope": "61Ni", "quadrupole_coupling_size_MHz": 16.5, "highest_NQR_line_MHz": 8.65}, "B1": {"Vzz_1e21_V_per_m2": 0.159, "asymmetry": 0.89, "Vzz_axis": "at 48° to its shortest bond (to O)", "isotope": "11B", "quadrupole_coupling_size_MHz": 0.156, "highest_NQR_line_MHz": 0.088}, "B2": {"Vzz_1e21_V_per_m2": 2.55, "asymmetry": 0.34, "Vzz_axis": "at 88° to its shortest bond (to O)", "isotope": "11B", "quadrupole_coupling_size_MHz": 2.5, "highest_NQR_line_MHz": 1.27}, "B3": {"Vzz_1e21_V_per_m2": -0.32, "asymmetry": 0.4, "Vzz_axis": "at 20° to its shortest bond (to O)", "isotope": "11B", "quadrupole_coupling_size_MHz": 0.311, "highest_NQR_line_MHz": 0.16}, "B4": {"Vzz_1e21_V_per_m2": 0.37, "asymmetry": 0.38, "Vzz_axis": "towards a neighbouring O", "isotope": "11B", "quadrupole_coupling_size_MHz": 0.367, "highest_NQR_line_MHz": 0.188}, "B5": {"Vzz_1e21_V_per_m2": 2.63, "asymmetry": 0.17, "Vzz_axis": "at 90° to its shortest bond (to O)", "isotope": "11B", "quadrupole_coupling_size_MHz": 2.58, "highest_NQR_line_MHz": 1.3}, "O1": {"Vzz_1e21_V_per_m2": 8.17, "asymmetry": 0.37, "isotope": "17O", "quadrupole_coupling_size_MHz": 5.05, "highest_NQR_line_MHz": 1.48}, "O2": {"Vzz_1e21_V_per_m2": 8.63, "asymmetry": 0.54, "isotope": "17O", "quadrupole_coupling_size_MHz": 5.34, "highest_NQR_line_MHz": 1.52}, "O3": {"Vzz_1e21_V_per_m2": 5.34, "asymmetry": 0.99, "isotope": "17O", "quadrupole_coupling_size_MHz": 3.31, "highest_NQR_line_MHz": 0.876}, "O4": {"Vzz_1e21_V_per_m2": 8.29, "asymmetry": 0.75, "isotope": "17O", "quadrupole_coupling_size_MHz": 5.13, "highest_NQR_line_MHz": 1.41}, "O5": {"Vzz_1e21_V_per_m2": -7.93, "asymmetry": 0.84, "isotope": "17O", "quadrupole_coupling_size_MHz": 4.91, "highest_NQR_line_MHz": 1.33}, "O6": {"Vzz_1e21_V_per_m2": 7.63, "asymmetry": 0.42, "isotope": "17O", "quadrupole_coupling_size_MHz": 4.72, "highest_NQR_line_MHz": 1.37}, "O7": {"Vzz_1e21_V_per_m2": -7.82, "asymmetry": 0.77, "isotope": "17O", "quadrupole_coupling_size_MHz": 4.84, "highest_NQR_line_MHz": 1.33}, "O8": {"Vzz_1e21_V_per_m2": 8.26, "asymmetry": 0.38, "isotope": "17O", "quadrupole_coupling_size_MHz": 5.11, "highest_NQR_line_MHz": 1.49}, "O9": {"Vzz_1e21_V_per_m2": -6.15, "asymmetry": 0.55, "isotope": "17O", "quadrupole_coupling_size_MHz": 3.81, "highest_NQR_line_MHz": 1.08}, "O10": {"Vzz_1e21_V_per_m2": -10.4, "asymmetry": 0.61, "isotope": "17O", "quadrupole_coupling_size_MHz": 6.45, "highest_NQR_line_MHz": 1.82}}}, "structure": {"cell": {"a": 8.533, "b": 7.564, "c": 12.307, "beta": 129.98}, "sites": [["Gd", "4e", 0.0556, 0.1794, 0.2375], ["Ni", "4e", 0.4712, 0.5897, 0.8713], ["B", "4e", 0.0866, 0.6759, 0.6048], ["B", "4e", 0.1556, 0.6017, 0.994], ["B", "4e", 0.2794, 0.0337, 0.0567], ["B", "4e", 0.3413, 0.575, 0.255], ["B", "4e", 0.4767, 0.1881, 0.9107], ["O", "4e", 0.0272, 0.7284, 0.9813], ["O", "4e", 0.0958, 0.1082, 0.9205], ["O", "4e", 0.1187, 0.5562, 0.8743], ["O", "4e", 0.1913, 0.7044, 0.2273], ["O", "4e", 0.2344, 0.5288, 0.6496], ["O", "4e", 0.3143, 0.0925, 0.8], ["O", "4e", 0.3134, 0.5346, 0.1242], ["O", "4e", 0.3299, 0.6236, 0.51], ["O", "4e", 0.4217, 0.1509, 0.4292], ["O", "4e", 0.4558, 0.1518, 0.1385]], "relaxed_in": "r²SCAN+U (U = 2.4 eV on Ni)", "starting_structure": "a measured one from the Crystallography Open Database"}, "ground_state": {"method": "r²SCAN+U", "program": "our DFT code", "energy_above_hull_meV_per_atom": 0, "magnetic_order": "ferrimagnetic", "kind_of_order_is_decided_in_this_method": false}, "notes_on_the_results": {"notes": ["By Löwdin's projections, B2's p orbital along the axis of Vzz holds 0.53 electrons, and the two across it 0.63 each on average; B4's p orbital along the axis of Vzz holds 0.58 electrons, and the two across it 0.59 each on average; B5's p orbital along the axis of Vzz holds 0.52 electrons, and the two across it 0.63 each on average. These counts move charge from anions to cations, so they compare only between sites with like neighbours, and to about 0.03 electron. In our tests an imbalance of under 0.2 electron followed the gradient poorly.", "Where the asymmetry is near 1, Vzz's sign and axis say little.", "The remaining notes are on the crystal's structure and ground state.", "The magnetic order is undecided, since the lowest states are too close to rank with confidence."]}, "run_times": {"this_property": ["Our DFT code, r²SCAN+U single point with electric field gradients (68 atoms, 75 k-points, spin-polarised): 2.6 min on 16 vCPUs (AMD EPYC).", "Our DFT code, r²SCAN+U single point (68 atoms, 75 k-points, spin-polarised): 5.5 min on 16 vCPUs (AMD EPYC).", "Together these used 2.2 vCPU-hours."]}}